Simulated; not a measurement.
{"formula": "K4V2O7", "space_group": "C2/m", "property": "elastic stiffness", "method": {"name": "r²SCAN, from the stresses under small strains with the atoms relaxed, at 0 K", "program": "dft", "known_error": "In our tests of r²SCAN on semiconductors and insulators without moments, the bulk modulus was typically 6% from the measured one (167 crystals), and the shear modulus 4%, mostly too high (57)."}, "notes": ["The remaining notes are on the crystal's structure and ground state.", "In a chromate or an alkali metal's vanadate, the gap in r²SCAN can be too wide, as four were by 15 to 23% in our tests."], "caution": "Some of these results are doubtful; see the notes after them.", "structure": {"cell": {"a": 10.324, "b": 6.2, "c": 7.211, "beta": 102.11}, "sites": [["K", "2a", 0, 0, 0], ["K", "2c", 0, 0, 0.5], ["K", "4i", 0.3236, 0, 0.3011], ["V", "4i", 0.3624, 0, 0.7975], ["O", "2b", 0, 0.5, 0], ["O", "4i", 0.2139, 0, 0.8587], ["O", "8j", 0.1198, 0.2781, 0.3289]], "relaxed_in": "r²SCAN", "starting_structure": "a calculated one from the Materials Project"}, "values": {"bulk_modulus_GPa": null, "shear_modulus_GPa": null, "young_modulus_GPa": null, "poisson_ratio": null, "elastically_stable": null, "elastic_constants_GPa": null, "density_g_per_cm3": 2.72}, "ground_state": {"method": "r²SCAN", "program": "dft", "energy_above_hull_meV_per_atom": 0, "magnetic_order": "none"}, "notes_on_the_results": {"notes": ["A strain of about 1% moves atoms by up to 0.18 Å, too far for the stresses to be taken as linear in it, so there are no reliable elastic constants. The crystal is very soft along that motion, or unstable. Atoms of the site O3, counting that element's sites in the structure's order, move furthest, one of them roughly along [011], under the strain ε₅ = +1.5%, ε₆ = −1.5% (x along a and y in the plane of a and b).", "A linear fit to the stresses all the same gives, in GPa, C₁₁ = 76.8, C₁₂ = 26.9, C₁₃ = 32.6, C₂₂ = 65.3, C₂₃ = 15.1, C₃₃ = 54.5, C₄₄ = 13.1, C₅₅ = 24.9, C₆₆ = 1.0, C₁₅ = −11.4, C₂₅ = −7.5, C₃₅ = −0.2, C₄₆ = −13.4 (atoms relaxed under strains of about 1%, x along a and y in the plane of a and b). By those the crystal would be mechanically unstable. These numbers may be far off, and don't count as results."]}, "run_times": {"this_property": ["r²SCAN relaxation in a fixed cell for the elastic constants, 8 runs (13 atoms, 84 k-points): from 10 s (5 steps) to 21 s (7 steps) on 16 vCPUs (AMD EPYC), summing to 2.0 min."]}}